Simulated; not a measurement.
{"material": "amorphous W₆₄Ta₂₄Cu₁₂", "nominal_atomic_percent": {"Cu": 12.0, "Ta": 24.0, "W": 64.0}, "how_its_cells_were_made": "The learned potential PET-MAD-S 1.6 cooled 6 melts of about 100 atoms (starting temperature 3000 to 3400 K) at 24 to 210 K/ps, with its pressure corrected to DFT's, to 45% of their starting temperature, and then to 300 K in a few ps. VASP, in r²SCAN at one k-point, without spin, then relaxed each glass's atoms and volume at 0 K. So fast a quench leaves more disorder than a real glass has, and the composition may really crystallise or unmix.", "cell": "Number 5 of 5. One cell's values scatter about the glass's.", "atoms_in_the_cell": {"Cu": 12, "Ta": 24, "W": 64}, "structure": {"method": "A learned potential's quench, relaxed in r²SCAN by VASP.", "cubic_cell_side_angstrom": 11.792, "positions_angstrom": {"Cu": [[1.28, 11.29, 9.15], [6.41, 8.49, 6.08], [1.12, 4.47, 10.83], [8.37, 3.39, 5.52], [10.51, 8.52, 3.14], [2.19, 4.74, 1.96], [9.83, 7.88, 9.9], [3.15, 0.98, 10.07], [0.94, 6.34, 0.56], [5.29, 11.25, 10.3], [1.71, 11.76, 1.87], [3.23, 5.28, 3.93]], "Ta": [[3.49, 5.1, 6.71], [5.44, 1.65, 8.71], [0.41, 6.8, 9.81], [2.12, 8.94, 8.95], [4.66, 3.56, 2.14], [7.16, 4.58, 3.57], [0.78, 5.01, 5.07], [11.73, 0.18, 7.2], [4.5, 0.33, 0.76], [8.06, 6.12, 9.63], [3.99, 8.15, 6.89], [6.07, 11.19, 2.97], [1.38, 7.02, 7.11], [10.0, 5.48, 11.7], [3.7, 5.1, 11.72], [11.18, 9.04, 8.05], [7.54, 10.81, 0.48], [6.97, 4.89, 0.52], [0.83, 2.22, 9.23], [10.13, 10.06, 5.24], [2.38, 0.37, 5.26], [6.22, 10.48, 7.72], [8.09, 3.1, 10.67], [2.24, 2.35, 0.48]], "W": [[1.22, 8.87, 1.54], [11.21, 7.61, 5.41], [9.02, 6.43, 2.22], [9.91, 1.48, 8.99], [3.57, 11.17, 7.85], [11.43, 1.61, 1.83], [1.02, 9.79, 3.89], [5.87, 3.67, 6.49], [3.57, 7.16, 1.95], [10.97, 2.86, 11.43], [10.68, 10.7, 1.58], [8.04, 7.78, 0.1], [0.66, 6.76, 3.08], [7.6, 0.4, 9.89], [8.22, 7.64, 4.5], [3.24, 3.56, 9.54], [9.61, 0.97, 5.7], [9.03, 3.35, 1.85], [9.75, 10.55, 10.36], [9.08, 10.92, 7.78], [1.71, 2.53, 3.28], [3.46, 9.88, 2.39], [0.2, 0.32, 11.26], [10.6, 2.82, 4.11], [3.9, 3.07, 4.91], [10.45, 3.35, 6.94], [1.52, 9.7, 6.41], [5.14, 2.63, 11.28], [2.82, 10.48, 11.28], [8.92, 0.3, 2.97], [9.84, 5.32, 4.46], [10.49, 6.17, 7.46], [0.89, 2.46, 5.94], [9.3, 0.97, 0.22], [6.84, 1.91, 1.47], [5.53, 8.55, 3.74], [11.65, 0.31, 4.05], [3.29, 6.33, 9.16], [8.58, 8.35, 7.34], [5.67, 4.59, 9.54], [7.33, 9.2, 9.83], [5.51, 6.16, 5.05], [6.24, 6.75, 2.15], [7.46, 10.82, 5.28], [8.06, 9.25, 2.52], [3.09, 2.08, 7.4], [7.97, 3.89, 8.1], [2.89, 7.9, 11.38], [5.42, 9.15, 0.75], [3.99, 1.11, 3.2], [7.56, 1.39, 7.15], [10.49, 4.34, 9.37], [11.48, 4.39, 2.1], [7.94, 5.87, 6.35], [10.55, 8.08, 0.69], [4.08, 10.25, 5.05], [6.0, 6.84, 8.07], [1.11, 4.57, 8.05], [0.24, 9.38, 10.86], [5.62, 6.96, 11.0], [2.57, 7.67, 4.58], [4.7, 8.93, 9.54], [5.21, 0.78, 5.93], [7.06, 1.77, 4.18]]}}, "density": {"method": "The volume that VASP's r²SCAN gave after the learned potential's quench.", "known_error": "Against 31 measured amorphous metals it was 3% high on average, and its root-mean-square error in a change was 9%.", "g_per_cm3": 17.1}, "resistivity": {"method": "Calculated by the Kubo–Greenwood formula, in r²SCAN without spin, by our plane-wave PAW DFT code, at 500 eV on a shifted 3×3×3 mesh. The formula's delta function is broadened to a half-width of 0.1 eV at 1/e of its height. The conductivity is averaged over the axes. The structure is VASP's relaxed one, with no thermal motion, so the temperature enters only by the Fermi function. Spin–orbit coupling, localisation beyond the cell, and a real sample's impurities, voids and surfaces are left out.", "known_error": "It narrowly missed our bar on 93 measured amorphous metals with under 40% of Mn, Fe and Co. It was about 10% low on average, and the root-mean-square error of the logarithm was 26% (32% among films), against 53% for one constant. By a split made afterwards, the 71 that are based on transition metals give 21% against 28%, with 83% of clearly different pairs in the right order, where our bar is 85%. All ten that measure over 300 µΩ cm came out at 0.4 to 0.7 of that. Only one of the 93 held nitrogen, and none was a boride or phosphide of an early transition metal.", "at_300_k_microohm_cm": 142.0, "at_other_broadenings_microohm_cm": {"0.05 eV": 147.0, "0.2 eV": 135.0, "0.4 eV": 135.0}, "notes_on_the_results": {"cautions": ["Among the checked alloys that were calculated at 100 to 200 µΩ cm, one constant did as well as this method (22%), so a small difference from another such alloy may not be real."]}}, "density_of_states": {"method": "Our sums over the same levels, in r²SCAN without spin, by our plane-wave PAW DFT code, each broadened by exp(−x²/s²) with s = 0.15 eV, and counting both spins.", "known_error": "It wasn't checked against measurements. A measured Sommerfeld coefficient is larger than the bare one, by the electrons' coupling to vibrations and spins.", "at_the_fermi_level_per_ev_and_atom": 0.7}, "run_times": ["r²SCAN ground state and Kubo–Greenwood sums in our DFT code (100 atoms): 387 s on 16 vCPUs (AMD EPYC)."]}